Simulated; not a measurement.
{"formula": "TiMo5Si2", "space_group": "P-4m2", "property": "surface energy and work function", "of": {"face": "(1 1 0)", "termination": "half a plane of Si, with 2 Mo at 0.87 Å beneath it as cut"}, "method": {"name": "r²SCAN on a slab", "program": "dft", "known_error": "In our r²SCAN tests, work functions were 0.2 eV too low on average and up to 0.7 (37 faces of 16 crystals), and five elements' mean surface energies within 21% of measurement; compounds' are untested."}, "notes": ["The surface stress is rough: in our test on one face of a metal, it went from 0.8 to 1.9 N/m with the mesh and the thickness.", "The cut leaves half of one plane on each side, and a face that ends in a whole plane can have very different values.", "The cut breaks 29.8 Mo–Si (2.70 to 2.75 Å), 17.9 Mo–Mo (2.46 to 3.00 Å), 11.9 Ti–Mo (3.00 Å) and 6.0 Ti–Si (2.73 Å) bonds per nm², for the two new faces together.", "The slab is bare and stoichiometric. A learned potential (PET-OMat) chose its cut and starting positions, from which r²SCAN relaxed it. A reconstruction may have been missed, and no other thickness was tried."], "structure": {"cell": {"a": 4.909, "c": 4.836}, "sites": [["Ti", "1a", 0, 0, 0], ["Mo", "1d", 0, 0, 0.5], ["Mo", "4k", 0.2506, 0.5, 0.2516], ["Si", "2g", 0, 0.5, 0.7542]], "relaxed_in": "r²SCAN", "starting_structure": "a guess, made by putting other elements into another crystal's structure, and relaxing or resizing it with learned potentials", "slab": {"atoms": 24, "thickness_A": 10.4, "surface_cell": {"a": 4.84, "b": 6.94, "gamma": 90.0}}}, "values": {"surface_energy_J_per_m2": 2.86, "work_function_eV": 4.61, "tensile_surface_stress_averaged_over_directions_N_per_m": 2.5, "outer_atoms_move_out_from_slab_middle_A": {"Si": -0.22}}, "ground_state": {"method": "r²SCAN", "program": "dft", "energy_above_hull_meV_per_atom": 0, "magnetic_order": "none"}, "notes_on_the_results": {"notes": ["Another cut of this face gives 2.91 J/m², as the mean of its two sides."]}, "run_times": {"this_property": ["The learned potential PET-OMat, first guess at the structure, which DFT may not use (8 atoms): 9 s on 4 vCPUs (AMD EPYC).", "The learned potential PET-OMat, screening and relaxations of candidate slabs, 3 runs (at most 112 atoms): from 45 s (1 face) to 3.6 min (12 faces) on 16 vCPUs, summing to 5.2 min.", "r²SCAN relaxation in a fixed cell, 6 runs (cell with vacuum): from 28 s (24 atoms, 64 k-points, 5 steps) to 80 s (48 atoms, 36 k-points, 6 steps) on 16 vCPUs, summing to 4.9 min.", "r²SCAN single point, 8 runs: from 14 s (16 atoms, 896 k-points) to 2.2 min (48 atoms, 64 k-points, cell with vacuum) on 16 vCPUs, summing to 7.0 min.", "r²SCAN single point, 3 runs (8 atoms): from 42 s (1,694 k-points) to 73 s (1,848 k-points) on 4 vCPUs, summing to 3.0 min.", "Together these used 4.8 vCPU-hours.", "These runs were for 6 cuts of its faces together."]}}